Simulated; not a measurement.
{"formula": "Y2RhGe3", "space_group": "Pmm2", "property": "electric field gradients and quadrupole couplings", "method": {"name": "r²SCAN", "program": "dft", "known_error": "In our tests on 74 crystals, 83 quadrupole couplings of various elements lay typically 10% from the measured ones, and within 25% four times in five, though small ones can be far off."}, "notes": ["The gradients are for atoms at rest. Vzz is the tensor's principal value of largest size. A coupling is the size of eQVzz/h, for the isotope's tabulated quadrupole moment Q (Stone, IAEA, INDC(NDS)-0833, 2021). A site's number counts its element's sites in the structure's order."], "caution": "Some of these results are doubtful; see the notes after them.", "structure": {"cell": {"a": 3.969, "b": 4.329, "c": 7.157}, "sites": [["Y", "1a", 0, 0, 0], ["Y", "1b", 0, 0.5, 0.4861], ["Rh", "1c", 0.5, 0, 0.3149], ["Ge", "1c", 0.5, 0, 0.6494], ["Ge", "1d", 0.5, 0.5, 0.1647], ["Ge", "1d", 0.5, 0.5, 0.8227]], "relaxed_in": "r²SCAN", "starting_structure": "a guess, made by putting other elements into another crystal's structure, and relaxing or resizing it with learned potentials"}, "values": {"sites": {"Y1": {"Vzz_1e21_V_per_m2": 4.14, "asymmetry": 0.32}, "Y2": {"Vzz_1e21_V_per_m2": 2.19, "asymmetry": 0.38}, "Rh": {"Vzz_1e21_V_per_m2": 11.0, "asymmetry": 0.31}, "Ge1": {"Vzz_1e21_V_per_m2": 11.0, "asymmetry": 0.4, "Vzz_axis": "along b", "isotope": "73Ge", "quadrupole_coupling_size_MHz": 52.1, "highest_NQR_line_MHz": 8.57}, "Ge2": {"Vzz_1e21_V_per_m2": -11.2, "asymmetry": 0.54, "Vzz_axis": "along b", "isotope": "73Ge", "quadrupole_coupling_size_MHz": 53.0, "highest_NQR_line_MHz": 8.62}, "Ge3": {"Vzz_1e21_V_per_m2": 8.84, "asymmetry": 0.24, "Vzz_axis": "along b", "isotope": "73Ge", "quadrupole_coupling_size_MHz": 41.9, "highest_NQR_line_MHz": 6.95}}}, "ground_state": {"method": "r²SCAN", "program": "dft", "energy_above_hull_meV_per_atom": 80, "magnetic_order": "none"}, "notes_on_the_results": {"notes": ["By Löwdin's projections, Ge1's p orbital along the axis of Vzz holds 0.84 electrons, and the two across it 1.07 each on average; Ge2's p orbital along the axis of Vzz holds 1.12 electrons, and the two across it 0.98 each on average; Ge3's p orbital along the axis of Vzz holds 0.87 electrons, and the two across it 1.05 each on average. These counts move charge from anions to cations, so they compare only between sites with like neighbours, and to about 0.03 electron. In our tests such counts followed large changes of a gradient, but not always those of about 10%.", "At Y1, Y2 and Rh, a coarser mesh of k-points may change the gradient by up to a quarter, or by 0.04 × 10²¹ V/m² where it is small.", "The remaining notes are on the crystal's structure and ground state.", "Another structure of this formula, one built by analogy in space group P6_3/mmc, lies 71 meV per atom below the crystal."]}, "run_times": {"this_property": ["r²SCAN single point with electric field gradients (6 atoms, 3,120 k-points): 16 s on 16 vCPUs (AMD EPYC).", "r²SCAN single point with electric field gradients (6 atoms, 1,560 k-points): 61 s on 4 vCPUs (Intel Xeon).", "r²SCAN single point (6 atoms, 720 k-points): 32 s on 4 vCPUs (Intel Xeon).", "Together these used 10 vCPU-minutes."]}}